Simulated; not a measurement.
{"material": "amorphous Ge₂₆Se₄₃Te₃₁", "family": "infrared chalcogenide glasses", "design": {"base": "Se", "second": "Ge", "second_percent": 26, "third": "Te", "third_percent": 31, "fourth": null, "fourth_percent": 0}, "nominal_atomic_percent": {"Ge": 26.0, "Se": 43.0, "Te": 31.0}, "method": "One cell of this glass, which learned potentials quenched from the melt and DFT then relaxed. One cell's values scatter about the glass's. The melts were cooled under a load, which was chosen to bring six trial glasses near their measured densities. So fast a quench leaves more disorder than a real glass has, and the composition may really crystallise or unmix. VASP then calculated the cells in r²SCAN+rVV10 at one k-point, without spin. A cell counts as relaxed if no force is over 0.15 eV/Å. A learned potential proposes how the ions follow a strain or a field, and directions in which it slides are pinned. That can leave one cell's modulus a fifth too high. The moduli are Voigt's averages, an upper bound. Neighbours are counted within 0.4 Å of the sum of their covalent radii but not across four-membered rings, and their means are over the atoms. The mean bond length averages each kind of bond's median. The formation energy is from the elements' crystals and molecules, whose runs had their own cutoff and k-meshes, with no correction. The electrons' responses are plain r²SCAN's. The spectrum is of independent electrons on a finer mesh, with the empty bands raised by HSE06's shift. Tauc's line is fitted where α is 100,000 to 400,000 per cm. The index is at 1550 nm, from that spectrum alone. The index leaves out the defects' absorption, below the Tauc gap or under 0.25 eV in r²SCAN. A nearly gapless cell's index can be a fifth from the others'.", "check_against_measurements": {"summary": "Against measurements on chalcogenide films and glasses, this method's mean error, and its root-mean-square error in a change, were: density 3% low and 4% (32 cases, and 1 with no value); Young's modulus 14% low and 20% (32 cases); index 7% high and 11% (18 cases); dielectric constant κ 4% high and 24% (8 cases, and 2 with no value); Tauc gap 22% low and 29% (27 cases). Over amorphous materials of all sorts, they were 1% high and 2% for 50 bond lengths, and 1% high and 13% for 53 coordination numbers. Between like materials the Tauc gap did no better than predicting no change. There were too few cases to judge dielectric constant κ. No formation energy or thermal conductivity was compared.", "properties": {"density": {"bar": "met", "least_change_taken_as_resolved": "10%"}, "Young's modulus": {"bar": "missed, with an error in a change of 20%, against a bar of 13% and 44% for predicting no change", "least_change_taken_as_resolved": "22%"}, "refractive index": {"bar": "missed, with an error in a change of 11%, against a bar of 3.5% and 22% for predicting no change", "least_change_taken_as_resolved": "13%"}, "mean bond length": {"bar": "missed, with an error in a change of 2.7% among films, against a bar of 2% and 22% for predicting no change", "least_change_taken_as_resolved": "4%"}, "mean coordination number": {"bar": "missed, with an error in a change of 13% (15% among films), against a bar of 10% and 69% for predicting no change", "least_change_taken_as_resolved": "17%"}}, "failed": {"Tauc gap, between like materials": "an error in a change of 29%, against a bar of 9% and 24% for predicting no change"}}, "atoms_in_the_cell": {"Ge": 26, "Se": 43, "Te": 31}, "density_g_per_cm3": 4.729, "youngs_modulus_gpa": 17.882, "mean_coordination": 2.54, "mean_bond_length_angstrom": 2.487, "formation_energy_ev_per_atom": -0.096, "static_dielectric_constant": 12.291, "refractive_index": 2.959, "tauc_gap_ev": 1.175, "bulk_modulus_gpa": 13.494, "shear_modulus_gpa": 6.99, "electronic_dielectric_constant": 8.383, "hse06_gap_between_levels_at_gamma_ev": 1.249, "failures": [], "structure_from_the_learned_potential": {"cubic_cell_side_angstrom": 14.754, "positions_angstrom": {"Ge": [[6.588, 3.204, 9.572], [9.461, 0.818, 9.518], [9.569, 10.85, 2.019], [11.913, 9.173, 11.092], [3.28, 12.494, 13.969], [5.5, 10.156, 8.318], [0.612, 14.733, 0.253], [9.738, 3.153, 3.455], [3.779, 12.934, 6.831], [9.363, 14.137, 1.276], [0.816, 2.72, 2.257], [7.118, 4.865, 1.355], [12.316, 1.511, 1.6], [0.221, 0.592, 12.649], [8.418, 11.11, 9.926], [6.073, 4.402, 13.209], [5.864, 10.781, 12.139], [2.042, 10.429, 4.632], [10.844, 3.254, 7.273], [11.017, 8.577, 14.301], [12.297, 11.786, 8.707], [8.46, 5.328, 7.15], [12.673, 1.413, 10.908], [13.809, 10.743, 5.474], [2.268, 2.123, 5.318], [6.45, 12.0, 0.877]], "Se": [[6.849, 12.653, 11.176], [13.477, 14.199, 1.612], [6.853, 10.154, 14.186], [3.484, 10.661, 12.479], [1.078, 6.527, 11.085], [11.929, 2.339, 3.822], [10.522, 2.332, 11.05], [10.18, 12.208, 0.167], [0.998, 10.217, 6.781], [3.913, 14.538, 12.954], [2.38, 1.346, 1.091], [6.416, 6.434, 14.447], [6.569, 2.864, 0.217], [8.108, 7.672, 7.055], [3.864, 11.796, 8.918], [1.008, 12.416, 14.607], [14.445, 11.729, 9.674], [9.667, 1.212, 7.186], [13.207, 0.68, 8.705], [1.963, 1.427, 7.549], [10.129, 4.678, 5.423], [8.012, 1.655, 3.665], [4.127, 11.535, 4.918], [10.861, 11.527, 3.823], [12.532, 12.541, 6.471], [12.948, 14.217, 12.177], [6.677, 3.751, 7.225], [4.32, 8.603, 6.951], [4.168, 12.366, 1.4], [14.319, 2.806, 11.891], [2.654, 8.383, 3.581], [7.118, 14.244, 0.443], [10.326, 1.363, 0.323], [10.012, 9.67, 12.436], [7.125, 0.914, 10.01], [0.222, 11.534, 3.544], [7.31, 11.093, 2.858], [11.37, 9.607, 8.819], [10.051, 4.882, 8.836], [9.464, 8.565, 1.338], [5.978, 5.183, 3.414], [13.77, 3.166, 0.736], [0.269, 1.473, 4.188]], "Te": [[9.678, 5.095, 1.749], [13.956, 10.577, 11.957], [11.308, 6.061, 13.587], [13.963, 7.507, 1.712], [0.089, 7.205, 8.074], [12.222, 8.707, 5.031], [7.573, 11.298, 7.34], [2.005, 4.962, 2.763], [9.531, 14.048, 3.876], [3.084, 9.12, 1.096], [13.424, 2.772, 7.282], [3.728, 3.457, 12.533], [12.241, 6.608, 11.049], [5.532, 0.091, 6.446], [7.733, 4.813, 11.251], [6.408, 8.825, 10.466], [0.369, 4.744, 9.36], [0.146, 6.419, 14.116], [6.295, 7.733, 3.36], [2.902, 6.748, 14.54], [4.303, 6.456, 8.414], [10.375, 13.131, 10.079], [14.056, 6.654, 5.481], [4.266, 0.885, 4.166], [3.569, 7.355, 10.893], [1.307, 13.775, 6.99], [8.718, 7.989, 4.602], [2.135, 14.393, 11.141], [13.127, 9.813, 0.443], [3.993, 3.408, 9.816], [2.247, 4.719, 5.515]]}}, "structure_relaxed_by_dft": {"cubic_cell_side_angstrom": 14.804, "positions_angstrom": {"Ge": [[6.663, 3.199, 9.587], [9.574, 0.883, 9.523], [9.616, 10.858, 1.994], [11.948, 9.261, 11.045], [3.289, 12.537, 14.006], [5.539, 10.189, 8.323], [0.573, 14.718, 0.307], [9.702, 3.116, 3.486], [3.802, 12.922, 6.828], [9.4, 14.161, 1.255], [0.757, 2.74, 2.3], [7.096, 4.867, 1.377], [12.326, 1.486, 1.632], [0.158, 0.548, 12.781], [8.395, 11.174, 9.973], [6.09, 4.432, 13.24], [5.866, 10.835, 12.164], [2.028, 10.388, 4.701], [10.952, 3.354, 7.318], [11.059, 8.662, 14.263], [12.246, 11.939, 8.682], [8.524, 5.369, 7.14], [12.733, 1.447, 10.956], [13.835, 10.779, 5.514], [2.295, 2.08, 5.302], [6.499, 12.039, 0.836]], "Se": [[6.873, 12.734, 11.26], [13.487, 14.214, 1.681], [6.885, 10.187, 14.201], [3.484, 10.707, 12.503], [1.128, 6.661, 11.17], [11.877, 2.274, 3.856], [10.59, 2.4, 11.081], [10.21, 12.238, 0.14], [0.97, 10.273, 6.847], [3.876, 14.609, 13.018], [2.3, 1.355, 1.102], [6.494, 6.454, 14.495], [6.45, 2.887, 0.226], [8.115, 7.702, 6.976], [3.891, 11.81, 8.926], [1.033, 12.405, 14.723], [14.395, 11.91, 9.656], [9.858, 1.267, 7.192], [13.339, 0.767, 8.75], [2.023, 1.379, 7.543], [10.192, 4.725, 5.425], [7.995, 1.598, 3.713], [4.13, 11.475, 4.933], [10.85, 11.548, 3.831], [12.57, 12.649, 6.442], [12.91, 14.274, 12.232], [6.759, 3.768, 7.245], [4.351, 8.631, 6.957], [4.219, 12.386, 1.372], [14.354, 2.787, 12.055], [2.54, 8.259, 3.772], [7.15, 14.292, 0.454], [10.368, 1.331, 0.3], [10.061, 9.798, 12.394], [7.225, 0.902, 9.939], [0.231, 11.509, 3.571], [7.356, 11.128, 2.828], [11.417, 9.714, 8.767], [10.12, 4.977, 8.856], [9.494, 8.586, 1.247], [5.941, 5.295, 3.414], [13.732, 3.199, 0.799], [0.224, 1.514, 4.243]], "Te": [[9.669, 5.012, 1.725], [13.978, 10.69, 11.902], [11.301, 6.158, 13.54], [13.92, 7.638, 1.759], [0.031, 7.176, 8.271], [12.294, 8.681, 5.096], [7.618, 11.373, 7.366], [2.232, 4.84, 2.751], [9.494, 14.057, 3.861], [3.166, 9.042, 1.335], [13.531, 2.906, 7.37], [3.78, 3.457, 12.525], [12.439, 6.722, 11.046], [5.531, 0.027, 6.362], [7.791, 4.787, 11.301], [6.458, 8.881, 10.486], [0.354, 4.744, 9.605], [0.104, 6.426, 14.301], [6.384, 7.817, 3.245], [2.885, 6.757, 14.686], [4.42, 6.511, 8.421], [10.323, 13.206, 10.148], [14.122, 6.65, 5.61], [4.168, 0.71, 4.102], [3.658, 7.361, 10.903], [1.346, 13.781, 6.991], [8.795, 7.95, 4.529], [2.071, 14.448, 11.234], [13.175, 9.884, 0.369], [4.066, 3.397, 9.809], [2.34, 4.672, 5.513]]}}, "run_times": ["melt and quench on a learned NEP in LAMMPS, and an anneal on PET-MAD-S 1.6, 6 runs (100 atoms): 950 to 1,455 s each on 4 vCPUs (AMD EPYC, Intel Xeon).", "r²SCAN+rVV10 relaxation in VASP, 6 runs (100 atoms): 677 to 1,605 s each on 16 vCPUs (AMD EPYC, Intel Xeon).", "r²SCAN response to a field in VASP, 4 runs (100 atoms): 2,450 to 3,162 s each on 16 vCPUs (AMD EPYC).", "r²SCAN+rVV10 force constants in VASP, 4 runs (100 atoms): 536 to 1,141 s each on 16 vCPUs (AMD EPYC, Intel Xeon).", "r²SCAN+rVV10 elastic constants in VASP, 6 runs (100 atoms): 788 to 1,621 s each on 16 vCPUs (AMD EPYC, Intel Xeon).", "HSE06 levels in VASP, 4 runs (100 atoms): 197 to 232 s each on 16 vCPUs (AMD EPYC, Intel Xeon).", "r²SCAN optical spectrum in VASP, 4 runs (100 atoms): 577 to 1,523 s each on 16 vCPUs (AMD EPYC)."]}